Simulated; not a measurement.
{"formula": "CsO2", "space_group": "I4/mmm", "property": "relaxed structure and ground state", "method": {"name": "r²SCAN", "program": "VASP 6.6.1", "in_general": "The crystal is relaxed with density functional theory in VASP, a plane-wave PAW code, using r²SCAN, a meta-GGA functional, with spin. DFT starts from a learned potential's guess (PET-MAD or PET-OMat) where that lies near the starting structure, and from the starting structure too where the guess goes far. A few collinear magnetic orders are tried wherever a moment survives, and the relaxation keeps the starting symmetry unless such an order lowers it. All this is at 0 K, for perfectly ordered crystals, without zero-point energy, spin–orbit coupling, a Hubbard U or long-range dispersion forces. VASP gives the energies, forces and stresses, and our own optimiser moves the atoms and the cell, with the stress corrected for the finite cutoff."}, "caution": "Some of these results are doubtful; see the notes after them.", "structure": {"cell": {"a": 4.412, "c": 7.426}, "sites": [["Cs", "2a", 0, 0, 0], ["O", "4e", 0, 0, 0.4101]], "relaxed_in": "r²SCAN", "starting_structure": "a calculated one from the Materials Project", "before_relaxation": {"space_group": "I4/mmm", "cell": {"a": 4.366, "c": 7.254}, "sites": [["Cs", "2a", 0, 0, 0], ["O", "4e", 0, 0, 0.4077]]}}, "values": {"volume_Å3_per_atom": 24.09, "density_g_per_cm3": 3.79, "formation_energy_eV_per_atom": -0.945, "cohesive_energy_eV_per_atom": 3.04, "band_gap_eV": 0.32, "least_direct_gap_eV": 0.32, "magnetic_order": "antiferromagnetic", "net_spin_moment_μB_per_formula_unit": 0.0, "largest_atomic_spin_moment_μB": 0.31}, "notes_on_the_results": {"notes": ["Relaxed CsO₂: space group I4/mmm, 3 atoms in the primitive cell, 24.09 Å³ per atom, 3.79 g/cm³", "Neighbours: Cs has 10 O (2 at 3.05 and 8 at 3.19 Å). O has 1 O at 1.34 Å and 5 Cs (1 at 3.05 and 4 at 3.19 Å).", "Formation energy: −0.945 eV per atom, from bcc Cs (space group Im-3m) and O₂ molecules.", "Cohesive energy: 3.04 eV per atom, from free atoms. The elements' own are Cs 0.69, O 2.81.", "Magnetism: undecided, since the lowest states are too close to rank with confidence. One has a net moment of 1.0 μB per formula unit, and the results here are for another, which is antiferromagnetic, with no net moment. Spins are parallel out to 1.34 Å, and opposed in half of the O–O pairs at 3.92 Å and in all at 4.41 Å. The spins form alternating (110) layers, 3.1 Å apart. The moments within atomic spheres, whose radii are about 0.4 of each atom's shortest bond and so grow with it, are O ±0.31 μB.", "This is the lowest state found from six collinear starts. On the structure to which parallel spins first relaxed, rougher runs with fewer k-points give the states these energies in meV per O, by the share of O–O pairs that are opposed: this order (half at 3.86 Å, all at 4.37 Å and none at 5.93 Å), −21; parallel, 0; half at 3.86 Å, half at 4.37 Å and all at 5.93 Å, +17.5; half at 3.86 Å, all at 4.37 Å and all at 5.93 Å, +18.5. With each relaxed and with the full k-points, this state lies 0.6 meV per O below parallel spins. The list leaves out further states, from +44 up. In the list, the states at 0, +17.5 and +18.5 are metals.", "Parallel spins gain 30 meV per O by a distortion that changes the crystal's symmetry, to which an opposed order led, and the comparison allows for that.", "This order strains the crystal by up to 2.7%, which is averaged out in the structure above.", "The list is from before parallel spins gained 30 meV per O, so its differences hold much of that gain, and aren't couplings of the spins.", "Band gap (r²SCAN): 0.32 eV, direct. That is in the zone of the magnetic cell, which is twice as large as the crystal's primitive cell and folds its bands."]}, "run_times": {"this_calculation": ["VASP, r²SCAN single point, 12 runs: from 24 s (3 atoms, 200 k-points, light settings) to 3.6 min (6 atoms, 320 k-points, spin-polarised) on 4 vCPUs, summing to 19 min.", "The learned potential PET-OMat, finite-difference Hessian to precondition DFT's relaxation, 3 runs: from 11 s (3 atoms) to 12 s (6 atoms) on 4 vCPUs (AMD EPYC), summing to 35 s.", "VASP, r²SCAN relaxation, 2 runs (spin-polarised): 3.0 min (3 atoms, 7×7×7 k-mesh, 3 steps) and 6.9 min (6 atoms, 72 k-points, 4 steps) on 4 vCPUs (AMD EPYC).", "VASP, r²SCAN relaxation (3 atoms, 12×12×12 k-mesh, spin-polarised, 3 steps): 2.6 min on 16 vCPUs (Intel Xeon).", "VASP, r²SCAN single point with band energies (6 atoms, 144 k-points, bands at 204 k-points, spin-polarised): 3.3 min on 16 vCPUs (AMD EPYC).", "Together these used 3.5 vCPU-hours."]}}